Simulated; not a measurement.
{"formula": "Ba2CaWN4", "space_group": "Fddd", "property": "electronic permittivity and Born charges", "method": {"name": "HSE06 perturbation theory, with the ions held, on the structure from r²SCAN", "program": "dft", "known_error": "In our tests of HSE06 on 19 crystals without moments, the electronic permittivity was typically 2% from the measured one, and at worst 35% too low."}, "notes": ["Those differ slightly, which adds to the error of any difference between the runs, and can by itself fail a check.", "The indices and the reflectance, at normal incidence, hold well below the gap and above the vibrations, and the polarisability is by Clausius and Mossotti's relation. A single permittivity is a mean over directions, and the single index and the reflectance follow from the mean electronic permittivity. The principal indices are listed lowest first, and the birefringence is their spread.", "Tensors have x along a and y in the plane of a and b, and a Born tensor is that of the atom at its site's listed position, with a row for each direction of the field. An element's sites are numbered in the structure's order.", "The structure's stability wasn't tested in HSE06.", "The values leave out spin–orbit coupling.", "The remaining notes are on the crystal's structure and ground state.", "A real form can lie above another if it is made at high pressure or temperature. DFT can also misrank two forms, as r²SCAN puts rutile above anatase, and hcp Co above bcc.", "The gap in r²SCAN is typically 20 to 30% too narrow, by our tests."], "caution": "Some of these results are doubtful; see the notes after them.", "structure": {"origin_choice": 2, "cell": {"a": 10.842, "b": 11.998, "c": 17.967}, "sites": [["Ba", "16e", 0.3049, 0.125, 0.125], ["Ba", "16g", 0.125, 0.125, 0.5133], ["Ca", "16g", 0.125, 0.125, 0.2859], ["W", "16f", 0.125, 0.3825, 0.125], ["N", "32h", 0.0147, 0.0261, 0.3828], ["N", "32h", 0.1163, 0.2919, 0.2093]], "relaxed_in": "r²SCAN", "starting_structure": "a measured one from the Crystallography Open Database"}, "values": {"electronic_permittivity": 5.3, "refractive_index": 2.3, "principal_refractive_indices": [2.27, 2.301, 2.336], "birefringence": 0.066, "reflectance_below_the_gap": 0.156, "electronic_polarisability_Å3_per_formula_unit": 20.5, "electronic_permittivity_tensor": [[5.3, 0, 0], [0, 5.46, 0], [0, 0, 5.15]], "born_charges_e": [{"site": "Ba1", "mean": 3.05, "tensor": [[3.46, 0, 0], [0, 3.51, -0.04], [0, -0.33, 2.19]]}, {"site": "Ba2", "mean": 2.59, "tensor": [[2.37, 0.19, 0], [0.15, 2.3, 0], [0, 0, 3.1]]}, {"site": "Ca", "mean": 2.35, "tensor": [[2.42, 0.24, 0], [0.02, 2.3, 0], [0, 0, 2.33]]}, {"site": "W", "mean": 2.97, "tensor": [[2.84, 0, 0.17], [0, 3.19, 0], [0.02, 0, 2.88]]}, {"site": "N1", "mean": -2.83, "tensor": [[-3.71, 1.22, -0.15], [1.61, -2.9, 0.1], [-0.1, 0.21, -1.89]]}, {"site": "N2", "mean": -2.65, "tensor": [[-1.83, -0.06, -0.08], [-0.1, -2.75, 1.36], [0.12, 1.33, -3.37]]}]}, "ground_state": {"method": "r²SCAN", "program": "dft", "energy_above_hull_meV_per_atom": 12, "magnetic_order": "none"}, "notes_on_the_results": {"notes": ["The field's k-mesh was a little too coarse. So HSE06's response is corrected by two thirds of the change that r²SCAN shows from that mesh to a converged one, since HSE06's electronic permittivity changed by about that share in our tests. Uncorrected, the mean electronic permittivity is 5.24.", "The remaining notes are on the crystal's structure and ground state.", "The crystal lies 12 meV per atom above another structure of this formula, one built by analogy with a form of Ba₂CaMoN₄, in space group Pbca."]}, "run_times": {"this_property": ["HSE06 single point (32 atoms, 9 k-points): 23 s on 16 vCPUs (AMD EPYC).", "HSE06 DFPT permittivity and Born charges with their ground state (32 atoms, 9 k-points): 18 min on 32 vCPUs (AMD EPYC).", "r²SCAN DFPT permittivity and Born charges with their ground state (32 atoms, 9 k-points): 1.9 min on 16 vCPUs (AMD EPYC).", "r²SCAN DFPT permittivity and Born charges with their ground state (32 atoms, 32 k-points, further k-points of its own for the field's response): 61 s on 16 vCPUs (AMD EPYC).", "Together these used 11 vCPU-hours."]}}